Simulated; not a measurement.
{"formula": "UPuNiPt", "space_group": "F-43m", "property": "relaxed structure and formation energy", "method": {"name": "r²SCAN", "program": "dft", "known_error": "On compounds of Pa to Cm in our tests, with or without rVV10, it missed over 50 measured formation enthalpies by 0.07 to 0.08 eV per atom and 147 volumes by 2.2% on average."}, "notes": ["A learned potential took the relaxation's first steps, and DFT finished it. No distortion of lower symmetry was looked for, except any that an order of spins or orbitals brings, so the crystal may be unstable against one.", "The values with spin–orbit coupling rest on a further run, with no atom moved and the spins started along c. All the others leave it out. With Pa to Cm we haven't tested the coupling's effect on the formation energy against measurement, and it can differ much between functionals and between programs.", "The hull is built from a list of measured and predicted phases of these elements, in the same method. Most of those were relaxed by a learned potential and then loosely by DFT, which in a few left the potential's cell as it was.", "In our tests the cohesive energies of 22 transition metals missed by 0.4 eV per atom on average, and a compound carries its elements' errors in proportion.", "In our tests the cohesive energies of Th to Cm missed by up to 1 eV per atom.", "The density takes Pu's mass number as 244.", "The states at the Fermi level are averaged over about 0.1 eV.", "Our list of phases has no other structure of this formula, so none was compared.", "A partly filled 5f shell has several states in r²SCAN, and a calculation can end in one that is up to 0.1 eV per atom above the lowest, with another gap and another ranking of the magnetic orders. In our tests, r²SCAN's volumes for metals with moments on uranium, plutonium or americium ran from 6% too small to 15% too large.", "The moments on uranium and plutonium are the spins alone, without the orbital moment, which opposes the spin and is usually as large or larger. The real moments on uranium and plutonium, and their order, may be quite different, and in many such metals they vanish. With five 5f electrons plutonium's real moment is about 1 μB at most, and with six it is zero, so a larger spin here doesn't mean a larger real moment.", "Uranium and plutonium have no stable isotopes, so this crystal is radioactive.", "r²SCAN can give a metal moments that are too large, or that the real one lacks, and can choose the wrong order."], "caution": "Some of these results are doubtful; see the notes after them.", "structure": {"cell": {"a": 6.569}, "sites": [["U", "4a", 0, 0, 0], ["Pu", "4c", 0.25, 0.25, 0.25], ["Ni", "4b", 0.5, 0.5, 0.5], ["Pt", "4d", 0.75, 0.75, 0.75]], "relaxed_in": "r²SCAN", "before_relaxation": {"source": "a calculated one from the Alexandria database", "space_group": "F-43m", "cell": {"a": 6.557}, "sites": [["U", "4a", 0, 0, 0], ["Pu", "4c", 0.25, 0.25, 0.25], ["Ni", "4b", 0.5, 0.5, 0.5], ["Pt", "4d", 0.75, 0.75, 0.75]]}}, "values": {"formation_energy_eV_per_atom": -0.54, "energy_above_hull_meV_per_atom": 137, "cohesive_energy_eV_per_atom": 5.3, "band_gap_eV": 0.0, "states_at_fermi_level_per_eV_per_atom": 0.89, "unenhanced_sommerfeld_coefficient_mJ_per_K2_per_mol_of_atoms": 2.09, "density_g_per_cm3": 17.24, "volume_Å3_per_atom": 17.72, "magnetic_order": "antiferromagnetic", "kind_of_order_is_decided_in_this_method": true, "net_moment_μB_per_formula_unit": 0.0, "formation_energy_with_spin_orbit_eV_per_atom": -0.551, "band_gap_with_spin_orbit_eV": 0.0, "states_at_fermi_level_with_spin_orbit_per_eV_per_atom": 1.41, "dimensions_of_bonding": 3, "is_polar": false, "nearest_neighbours_Å": {"Pu–Ni": 2.84, "U–Pt": 2.84}, "neighbours": {"U": "4 Pt at 2.84 Å, 4 Pu at 2.84 Å and 6 Ni at 3.28 Å", "Pu": "4 Ni at 2.84 Å, 4 U at 2.84 Å and 6 Pt at 3.28 Å", "Ni": "4 Pu at 2.84 Å, 4 Pt at 2.84 Å and 6 U at 3.28 Å", "Pt": "4 U at 2.84 Å, 4 Ni at 2.84 Å and 6 Pu at 3.28 Å"}, "lowest_mixture_of_other_formulas": [{"formula": "UNi", "space_group": "Fd-3m", "share_of_atoms": 0.5, "formation_energy_eV_per_atom": -0.295, "structure_is_from": "Alexandria"}, {"formula": "PuPt", "space_group": "Cmcm", "share_of_atoms": 0.5, "formation_energy_eV_per_atom": -1.059, "structure_is_from": "the Materials Project"}], "energy_above_that_mixture_meV_per_atom": 137}, "notes_on_the_results": {"notes": ["The formation energy is relative to α-U, distorted δ-Pu (not its usual form, antiferromagnetic in r²SCAN, unlike the real metal), ferromagnetic fcc Ni and fcc Pt.", "In its magnetic order, a distortion strains the crystal by up to 0.8% and shifts atoms by up to 0.02 Å, which is averaged out in the structure that is given.", "DFT can miss strong correlation in the 5f bands of uranium and plutonium, so the real states at the Fermi level may be quite different.", "Spin–orbit coupling's change in the states at the Fermi level is so large that it may come from a sharp peak in the density of states, and is then unreliable."]}, "run_times": {"relaxation_and_ground_state": ["The learned potential PET-OMat, first guess at the structure, which DFT may not use (4 atoms): 9 s on 4 vCPUs (AMD EPYC).", "r²SCAN single point, 5 runs (spin-polarised): from 14 s (4 atoms, 5×5×5 k-mesh) to 4.2 min (8 atoms, 432 k-points, light settings) on 4 vCPUs, summing to 8.1 min.", "r²SCAN single point, 3 runs (spin-polarised): from 50 s (8 atoms, 784 k-points) to 3.8 min (8 atoms, 432 k-points, light settings) on 16 vCPUs (Intel Xeon), summing to 6.4 min.", "r²SCAN relaxation (4 atoms, 8×8×8 k-mesh, spin-polarised, 5 steps): 94 s on 4 vCPUs (Intel Xeon).", "r²SCAN relaxation, 2 runs (spin-polarised): 1.9 min (4 atoms, 15×15×15 k-mesh, 4 steps) and 2.0 min (8 atoms, 256 k-points, 6 steps) on 16 vCPUs (Intel Xeon).", "r²SCAN single point with band energies (8 atoms, 784 k-points, bands at 154 k-points, spin-polarised): 4.7 min on 16 vCPUs (Intel Xeon).", "r²SCAN single point with density of states (8 atoms, 196 k-points, 1,568-point k-mesh for the density of states, spin-polarised): 41 s on 16 vCPUs (Intel Xeon).", "r²SCAN+SOC single point with density of states (8 atoms, 196 k-points, 1,568-point k-mesh for the density of states): 10 min on 16 vCPUs (Intel Xeon).", "Together these used 7.5 vCPU-hours."]}}